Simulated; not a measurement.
{"formula": "Rb2Np2SnSe6", "space_group": "C2/m", "property": "magnetic ordering temperature, exchange couplings and magnons", "method": {"name": "r²SCAN linear response, with a classical Monte Carlo", "program": "The DFT code and UppASD 6.0.2", "known_error": "Our tests had too few crystals with such spins to give its error."}, "notes": ["These values belong to the calculated collinear order, which may well not be the real one, and another order would have others.", "The spins are turned slightly, with all the electrons free to relax, and the energy is mapped on E = −Σ J e·e over pairs of unit vectors, so a positive J favours parallel spins.", "The response is on a k-mesh of 60 points, with 232 empty bands and a smearing of 0.05 eV.", "The Curie–Weiss temperature is much rougher than an ordering temperature, and can have the wrong sign where couplings compete.", "With the same couplings, quantum spins S would have mean-field and Curie–Weiss temperatures (S + 1)/S times as large as these classical ones.", "The remaining notes are on the crystal's structure and ground state.", "A partly filled 5f shell has several states in r²SCAN, and a calculation can end in one that is up to 0.1 eV per atom above the lowest, with another gap and another ranking of the magnetic orders.", "The ground state's moments on neptunium are the spins alone, without the orbital moments that spin–orbit coupling brings. The real moments on neptunium, and their order, may be quite different, or they may vanish.", "r²SCAN puts the filled 5f levels of neptunium too high and the empty ones too low, so the real gap may be much wider than r²SCAN's.", "r²SCAN+rVV10 can choose the wrong magnetic order, or give one to a crystal that really has none."], "caution": "Some of these results are doubtful; see the notes after them.", "values": {"neel_temperature_K": null}, "structure": {"cell": {"a": 7.322, "b": 12.73, "c": 8.253, "beta": 106.09}, "sites": [["Rb", "4g", 0, 0.1591, 0], ["Np", "4h", 0, 0.3339, 0.5], ["Sn", "2c", 0, 0, 0.5], ["Se", "4i", 0.2906, 0, 0.3045], ["Se", "8j", 0.2351, 0.1755, 0.6937]], "relaxed_in": "r²SCAN+rVV10", "starting_structure": "a calculated one from the Alexandria database"}, "ground_state": {"method": "r²SCAN+rVV10", "program": "dft", "energy_above_hull_meV_per_atom": 31, "magnetic_order": "antiferromagnetic"}, "notes_on_the_results": {"notes": ["Because of the f moments of Np, none of the figures below is given as a value.", "In this calculation it is an insulator. Its spins are Np 3.02 μB, with what they induce around them. Spin–orbit coupling is left out, and the functional describes the f moments of Np badly, so what follows may be far from the truth.", "The chief couplings in meV, each with the first atom's number of such neighbours and how their spins lie: Np–Np +2.75 (1 at 4.24 Å, parallel), +1.47 (2 at 4.24 Å, opposed), −0.02 (4 at 7.34 Å, half opposed), −0.09 (2 at 8.46 Å, parallel).", "All of one atom's couplings add up to: Np −0.42 meV. In such a sum each counts as positive where it favours this order. The model fades them out between 7 and 14 Å, and each sum is of the faded ones, though the chief couplings are given whole. Pairs that the crystal's symmetry relates have different couplings in this order, which no Heisenberg model on a rigid lattice would give. The couplings are therefore averaged, and then add up to: Np −1.75 meV. In the model, parallel spins lie 3.5 meV per spin below this order, with the structure held.", "Cooled in UppASD, the model ends in another collinear order, 3.5 meV per spin below this order. In that state the Np–Np pairs at 4.24 Å that are opposed in this order have a mean cosine of +1.00, and the Np–Np pairs at 11.21 Å that are opposed in this order have a mean cosine of +1.00. That is for the averaged couplings. With those that were calculated, a small turn lowers this order's energy markedly, so a canted state or another order may lie lower.", "In a classical Monte Carlo (UppASD) the cooled state orders at 8.0 K, against 21 K in mean field. That state isn't the collinear order that was calculated. Couplings from small turns may not hold so far from the calculated order, so they suggest only that turning some spins would lower it. The Curie–Weiss temperature is +20 K for these classical spins.", "In our tests this response put near neighbours' couplings up to about 4 meV too far in favour of the order that it started from. With couplings as weak as these, that can decide whether the order is stable, and raise its temperature and its magnons' energies and speeds.", "The remaining notes are on the crystal's structure and ground state.", "The ground state's band edges weren't searched for again with spin–orbit coupling, so its gap with that may be too wide."]}, "run_times": {"this_property": ["r²SCAN single point (22 atoms, 24 k-points, spin-polarised, light settings): 3.4 min on 16 vCPUs (Intel Xeon).", "r²SCAN single point with exchange couplings (22 atoms, 60 k-points, spin-polarised): 42 min on 32 vCPUs (Intel Xeon).", "UppASD, classical Heisenberg Monte Carlo temperature scan with the model's ground state (4 spins and 120 couplings per cell, supercells of some thousands of spins): 27 s on 16 vCPUs (Intel Xeon).", "Together these used 24 vCPU-hours."]}}